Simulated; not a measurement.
{"formula": "Ru4RhPt4", "space_group": "I4/mmm", "property": "electric field gradients and quadrupole couplings", "method": {"name": "r²SCAN", "program": "dft", "known_error": "These runs use's own PAW data, which differ from the ground state's."}, "notes": ["The gradients are for atoms at rest. Vzz is the tensor's principal value of largest size. A coupling is the size of eQVzz/h, for the isotope's tabulated quadrupole moment Q (Stone, IAEA, INDC(NDS)-0833, 2021).", "Spin–orbit coupling is left out, which can move the gradients at and beside Pt. In our tests it moved some heavy elements' by next to nothing, and Bi's in Bi₂Se₃ by over half.", "We haven't compared a gradient at Pt with measurement, so the known error doesn't cover it."], "caution": "Some of these results are doubtful; see the notes after them.", "values": {"sites": {"Ru": {"Vzz_1e21_V_per_m2": -1.67, "asymmetry": 0.55, "isotope": "101Ru", "quadrupole_coupling_size_MHz": 18.6, "highest_NQR_line_MHz": 5.31}, "Rh": {"Vzz_1e21_V_per_m2": 0.48, "asymmetry": 0.0}, "Pt": {"Vzz_1e21_V_per_m2": 2.51, "asymmetry": 0.07, "Vzz_axis": "at right angles to c"}}}, "structure": {"cell": {"a": 8.196, "c": 3.834}, "sites": [["Ru", "8i", 0.3452, 0, 0], ["Rh", "2a", 0, 0, 0], ["Pt", "8h", 0.3321, 0.3321, 0]], "relaxed_in": "r²SCAN", "starting_structure": "a calculated one from the Alexandria database"}, "ground_state": {"method": "r²SCAN", "program": "dft", "energy_above_hull_meV_per_atom": 11, "magnetic_order": "none"}, "notes_on_the_results": {"notes": ["Among the atoms of Pt, Vzz lies along 2 different directions.", "By Löwdin's projections in the DFT code, Pt's d orbitals hold 8.85 electrons, and dxy + dx²−y² − (dxz + dyz)/2 − dz² is +0.02, with z along the axis of Vzz. These counts move charge from anions to cations, so they compare only between sites with like neighbours, and to about 0.03 electron. A positive imbalance makes Vzz more positive, but uneven p orbitals, which aren't counted, often outweigh it.", "The gradient at Pt is what is left of large parts that cancel.", "At Ru and Rh, a coarser mesh of k-points may change the gradient by up to a quarter, or by 0.04 × 10²¹ V/m² where it is small."]}, "run_times": {"this_property": ["r²SCAN single point with electric field gradients (9 atoms, 3,000 k-points): 55 s on 4 vCPUs (Intel Xeon).", "r²SCAN single point with electric field gradients on a coarser k-mesh as a check (9 atoms, 1,536 k-points): 2.2 min on 4 vCPUs (Intel Xeon).", "r²SCAN single point (9 atoms, 648 k-points): 28 s on 4 vCPUs (AMD EPYC).", "Together these used 14 vCPU-minutes."]}}